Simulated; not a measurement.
{"formula": "LaGaO3", "space_group": "Pnma", "property": "point defect", "of": {"defect": "Mg on La's site"}, "method": {"name": "HSE06 supercell at one k-point, with the atoms held where r²SCAN left them after a search in PBEsol, and corrected for its size", "program": "VASP 6.6.1, with our DFT code for the band gap and the permittivities, and pydefect 0.10.1 for the correction", "known_error": "Only two deep acceptors' levels were checked, which were 0.06 and 0.13 eV deeper than measured."}, "notes": ["Charges from +3 to −1 were calculated, in a supercell of 80 atoms whose images lie 11.0 Å apart. There, at one mean-value k-point, away from Γ, VASP relaxed 13 defect structures with PBEsol, and then, with r²SCAN, the best at each charge that the defect held. A relaxation stops, often at its first step in the second functional, once it is predicted to gain under 4 meV more in the first or 8 meV in the second, and that gain is counted. One that runs out of steps may have up to 50 meV left. The size correction (after Kumagai and Oba) uses a static permittivity of 25 to 31 by axis.", "The remaining notes are on the crystal's structure and ground state.", "The gap in r²SCAN is typically 20 to 30% too narrow, by our tests."], "caution": "Some of these results are doubtful; see the notes after them.", "values": {"host_band_gap_eV": 5.42, "stable_charges": [1, -1], "transition_levels": [{"charges": "+1/-1", "above_valence_band_eV": 0.92, "below_conduction_band_eV": 4.5}]}, "structure": {"cell": {"a": 5.501, "b": 7.782, "c": 5.523}, "sites": [["La", "4c", 0.0203, 0.25, 0.4947], ["Ga", "4a", 0, 0, 0], ["O", "4c", -0.0086, 0.25, 0.9307], ["O", "8d", 0.2262, 0.5371, 0.7267]], "relaxed_in": "r²SCAN", "starting_structure": "a measured one from the Crystallography Open Database"}, "ground_state": {"method": "r²SCAN", "program": "our DFT code", "energy_above_hull_meV_per_atom": 0, "magnetic_order": "none"}, "notes_on_the_results": {"notes": ["VASP then ran HSE06 on three of the defect's structures and on the perfect cell, with the atoms held. Those are the states that were stable in r²SCAN or might become so, and the hybrid hasn't tested any other charge. The valence-band top is the perfect cell's highest level, moved by r²SCAN's step from its k-point to the true top, and the gap of 5.4 eV is HSE06's by our DFT code.", "As the Fermi level rises through the gap, the defect's charge goes from +1 to −1. (+1/−1) lies 0.92 eV above the valence-band top and 4.50 eV below the conduction-band bottom. It takes more than one electron at once (negative U), and there the charge 0 lies 0.48 eV higher.", "Counting from the valence-band top, the study from r²SCAN's energies, in the same gap, has (+1/−1) at 0.86 eV.", "At a charge of −1, it has 7 O at 2.08 to 2.95 Å, where La had 9 O at 2.41 to 2.94 Å (of which 2 O are now 2.97 Å away). At a charge of +1, it has 7 O at 2.10 to 2.89 Å, where La had 9 O at 2.41 to 2.94 Å (of which 3 O are now 3.03 to 3.25 Å away), and lies 0.6 Å off the site, and one O atom has moved 1.3 Å off its site.", "At a charge of +1, HSE06 leaves a force of 0.8 eV/Å, net of any in the perfect cell, on an atom, so that state might gain up to some tenths of an eV by relaxing.", "Places off the site weren't searched at a charge of −1, and so small an ion may lie lower at one. This Mg has no valence electron left to give once the defect's charge is −1, so at +1 the further holes are on the host's atoms, some of which may have formed a new bond. Only the nearest neighbours are listed, so longer bonds may be left out.", "HSE06 often makes so wide a gap too narrow, by a few tenths of an eV or, in the widest, by over 2 eV, so levels may lie further from one edge or both than is given, and one just inside the true gap may be missed."]}, "run_times": {"this_property": ["Our DFT code, r²SCAN single point (20 atoms, 36 k-points): 8 s on 4 vCPUs (AMD EPYC).", "Our DFT code, HSE06 single point with band energies (20 atoms, 24 k-points, bands at 4 k-points): 86 s on 16 vCPUs (AMD EPYC).", "Our DFT code, r²SCAN single point with band energies (20 atoms, 72 k-points, bands at 4 k-points): 15 s on 4 vCPUs (AMD EPYC).", "Our DFT code, r²SCAN DFPT Γ-point phonons, permittivity and Born charges with their ground state (20 atoms, 36 k-points, further k-points of its own for the field's response): 46 s on 16 vCPUs (AMD EPYC).", "pydefect, finite-size charge corrections, 24 runs: 2 to 3 s each on 4 vCPUs, summing to 51 s.", "Its runs, timed or not, include those on the perfect crystal, and the semilocal search for the defect's structures."]}}